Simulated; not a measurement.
{"formula": "Ca4Sb2O", "space_group": "I4/mmm", "property": "Bader charges", "method": {"name": "r²SCAN+rVV10, with Bader's analysis of the density", "program": "our DFT code", "known_error": "In our tests on over 100 crystals, our DFT code's and VASP's mean charges of an element differed by 0.01 e in the median, and by about 0.3 e at most, in perchlorates, where our DFT code's match a calculation with all the electrons."}, "notes": ["A Bader charge is not an oxidation state: in a salt it's usually smaller, and in an alloy it also counts how the atoms share the space.", "Our own script averages the atoms' charges, and gives any maximum of the density on a bond between two like atoms of a non-metal or metalloid to those atoms.", "The values leave out spin–orbit coupling.", "The remaining notes are on the crystal's structure and ground state.", "The gap in r²SCAN+rVV10 is typically 20 to 30% too narrow, by our tests.", "With spin–orbit coupling a gap in r²SCAN+rVV10 is usually too narrow, so it needn't be nearer the real one than the gap without."], "values": {"mean_charges_e": {"Ca": 1.42, "Sb": -2.07, "O": -1.55}, "mean_basin_volumes_Å3": {"Ca": 14.3, "Sb": 51.6, "O": 16.2}}, "structure": {"cell": {"a": 4.667, "c": 16.214}, "sites": [["Ca", "4c", 0, 0.5, 0], ["Ca", "4e", 0, 0, 0.1651], ["Sb", "4e", 0, 0, 0.3607], ["O", "2a", 0, 0, 0]], "relaxed_in": "r²SCAN+rVV10", "starting_structure": "a calculated one from the Open Quantum Materials Database"}, "ground_state": {"method": "r²SCAN+rVV10", "program": "our DFT code", "energy_above_hull_meV_per_atom": 0, "magnetic_order": "none"}, "notes_on_the_results": {"notes": ["The remaining notes are on the crystal's structure and ground state.", "The crystal's relaxation began in space group I4mm with 7 atoms in the primitive cell, and ended within 0.03 Å of the higher symmetry of space group I4/mmm."]}, "run_times": {"this_property": ["Our DFT code, r²SCAN+rVV10 single point with Bader charges (7 atoms, 243 k-points): 18 s on 4 vCPUs (AMD EPYC)."]}}